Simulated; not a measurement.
{"formula": "Cs2Mn3PuF12", "space_group": "C2/m", "property": "magnetic ground state among collinear orders", "method": {"name": "r²SCAN+U (U = 1.7 eV on Mn and 1 eV on Pu)", "program": "dft", "known_error": "On oxides and halides with a U in our tests, it told rightly whether a magnet has a net moment or is an antiferromagnet in 158 of 184, missed measured ordered moments by 0.3 μB on average, and gave an order to 10 of 11 that really have none."}, "notes": ["The moments are spins alone, and a site's is that within a sphere whose radius is about 0.4 of its atom's shortest bond.", "A label such as Mn2 counts that element's sites, in the structure's order.", "The values with spin–orbit coupling rest on a further run, with no atom moved and the spins started along c. All the others leave it out. A small change in an actinide's spin doesn't show that the coupling matters little.", "The polarisation is averaged over about 0.1 eV.", "The moments on plutonium are the spins alone, without the orbital moment, which opposes the spin and is usually as large or larger. The real moments on plutonium, and their order, may be quite different, or they may vanish. With five 5f electrons plutonium's real moment is about 1 μB at most, and with six it is zero, so a larger spin here doesn't mean a larger real moment."], "caution": "Some of these results are doubtful; see the notes after them.", "values": {"magnetic_order": "ferromagnetic", "kind_of_order_is_decided_in_this_method": false, "net_moment_μB_per_formula_unit": 19.0, "magnetisation_T": 0.68, "site_moments_μB": {"Mn2": 4.02, "Mn1": 4.04, "Pu": 4.16, "F2": 0.04, "F3": 0.04}, "spin_polarisation_at_fermi_level_percent": 100, "whole_band_gap_of_the_insulating_spin_eV": 7.07, "with_spin_orbit": {"sizes_of_spin_moments_μB": {"Mn": 4.03, "Pu": 3.97}, "net_spin_moment_μB_per_formula_unit": 18.85}, "without_it_on_the_same_k_points": {"sizes_of_spin_moments_μB": {"Mn": 4.02, "Pu": 4.16}, "net_spin_moment_μB_per_formula_unit": 19.0}, "list_of_orders": [{"order": "parallel spins", "energy_meV_per_magnetic_atom": 0}, {"order": "spins opposed in none of the Mn1–Mn2 pairs at 3.84 Å and half of the Mn1–Pu pairs at 3.86 Å", "energy_meV_per_magnetic_atom": 1.7}, {"order": "Mn opposed to Pu (spins opposed in none of the Mn1–Mn2 pairs at 3.84 Å and all of the Mn1–Pu pairs at 3.86 Å)", "energy_meV_per_magnetic_atom": 3.0}]}, "structure": {"cell": {"a": 13.331, "b": 7.654, "c": 7.726, "beta": 123.93}, "sites": [["Cs", "4i", 0.3724, 0, 0.6748], ["Mn", "2a", 0, 0, 0], ["Mn", "4e", 0.25, 0.25, 0], ["Pu", "2c", 0, 0, 0.5], ["F", "4i", 0.0952, 0, 0.3311], ["F", "4i", 0.3041, 0, 0.0381], ["F", "8j", 0.1019, 0.1921, 0.9957], ["F", "8j", 0.1444, 0.207, 0.6678]], "relaxed_in": "r²SCAN+U (U = 1.7 eV on Mn and 1 eV on Pu)", "starting_structure": "a calculated one from the Alexandria database"}, "ground_state": {"method": "r²SCAN+U", "program": "dft", "energy_above_hull_meV_per_atom": 44}, "notes_on_the_results": {"notes": ["By their coarse meshes of k-points, the list's energies can be several meV off.", "The crystal's relaxation began in space group R-3m with 18 atoms in the primitive cell, and didn't keep that symmetry.", "The magnetic order is undecided, since the lowest states are too close to rank with confidence. One of them has opposed spins and no net moment, and the values are for another. The pairs that F bridges at over 140° are Mn–F–Mn at 3.83 Å (145°) and 3.84 Å (146°).", "This is the lowest state found from 14 collinear starts. The list's distances and energies, per Mn or Pu atom, are from rougher runs with fewer k-points, on the structure relaxed from parallel spins. With the full k-points, and relaxed only where that promised a gain, the best other state lies 1.6 meV per Mn or Pu atom higher. The list leaves out further states, from +18.5 up.", "The electrons with a U may settle in several states, and this is the lowest that a search found in this cell. The orbitals with a U have less symmetry than the starting structure, and the atoms were free to follow. An order of f orbitals can distort a crystal far more here than it really does. A run that starts from free atoms' orbitals, with high parallel spins, ends instead in another metallic state. That lies 7 meV per atom above the lowest state that a search of the orbitals finds, with both on a starting guess that a learned potential had relaxed and DFT hadn't.", "The ground state's Fermi level lies about 0.6 eV below a gap of about 1.0 eV, with 1 hole between them for every 18 atoms. It is a half-metal, with its gap in the minority spin.", "The crystal comes out as a metal with its U, which suits insulators: a U favours moments, and an order of charges or orbitals that would open a gap can be missed."]}}